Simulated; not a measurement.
{"formula": "RbIn2SnBr5", "space_group": "Cmc2_1", "property": "Bader charges", "method": {"name": "r²SCAN+rVV10, with Bader's analysis of the density", "program": "our DFT code", "known_error": "In our tests on over 100 crystals, our DFT code's and VASP's mean charges of an element differed by 0.01 e in the median, and by about 0.3 e at most, in perchlorates, where our DFT code's match a calculation with all the electrons."}, "notes": ["Sites are numbered by element in the order of the structure's list, and are given only where an element's atoms differ by 0.05 e or more.", "A Bader charge is not an oxidation state: in a salt it's usually smaller, and in an alloy it also counts how the atoms share the space.", "Our own script averages the atoms' charges, and gives any maximum of the density on a bond between two like atoms of a non-metal or metalloid to those atoms.", "The values leave out spin–orbit coupling.", "The remaining notes are on the crystal's structure and ground state.", "The gap of a halide in r²SCAN+rVV10 is typically 25 to 35% too narrow, by our tests."], "values": {"mean_charges_e": {"Rb": 0.85, "In": 0.72, "Sn": 1.18, "Br": -0.69}, "charges_of_unlike_sites_e": {"Br1": -0.74, "Br2": -0.68, "Br3": -0.67, "Br4": -0.67, "Br5": -0.72}, "mean_basin_volumes_Å3": {"Rb": 28.8, "In": 32.8, "Sn": 23.8, "Br": 41.0}}, "structure": {"cell": {"a": 4.358, "b": 19.054, "c": 16.622}, "sites": [["Rb", "4a", 0, 0.0628, 0], ["In", "4a", 0, 0.3506, 0.1696], ["In", "4a", 0, 0.4472, 0.7762], ["Sn", "4a", 0, 0.2441, 0.3843], ["Br", "4a", 0, 0.0319, 0.6652], ["Br", "4a", 0, 0.0954, 0.4116], ["Br", "4a", 0, 0.239, 0.0049], ["Br", "4a", 0, 0.2643, 0.7579], ["Br", "4a", 0, 0.4051, 0.3538]], "relaxed_in": "r²SCAN+rVV10", "starting_structure": "a calculated one from the Alexandria database"}, "ground_state": {"method": "r²SCAN+rVV10", "program": "our DFT code", "energy_above_hull_meV_per_atom": 117, "magnetic_order": "none"}, "notes_on_the_results": {"notes": ["The basins leave out 6% of the cell, where the density is under 0.001 electrons per bohr³."]}, "run_times": {"this_property": ["Our DFT code, r²SCAN+rVV10 single point with Bader charges (18 atoms, 80 k-points): 22 s on 16 vCPUs (AMD EPYC)."]}}